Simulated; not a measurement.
{"reaction": "Sn(iPr)4 → SnH(iPr)3 + propene", "what": "β-Hydride elimination from iPr in tetraisopropyltin, in the gas", "ligands": {"iPr": "isopropyl"}, "about": "Each species is calculated as one uncharged molecule in vacuum, in its lowest form found, whatever its form in a real solid, liquid or vapour. Molecules are chosen to fill series, and some have never been made.", "series": ["β-Hydride elimination from iPr in M(iPr)4, in the gas", "β-Hydride elimination from X in SnX4, in the gas", "β-Hydride elimination from iPr in Sn(iPr)Z3, in the gas"], "method": {"program": "The DFT code, in Gaussian basis sets, with all electrons and scalar relativity (X2C).", "structures": "Shapes, conformers and spins were searched with the learned potential OrbMol-v2. The lowest few of each spin were then relaxed in PBE0-D3(BJ), which also gave the harmonic vibrations. That used x2c-TZVPPall on C and H, and the energies' basis on other atoms.", "energies": "Single points on those structures, each with a search for lower electronic states, in x2c-TZVPPall (quadruple zeta from K on) with added diffuse functions, and with no counterpoise correction. Open shells are unrestricted, and so is a singlet where that lowers it. Each species has the spin that is lowest in ωB97M-V, which is the main method. ωB97M(2) is a double hybrid.", "CCSD(T)": "On restricted Hartree–Fock orbitals, in x2c-TZVPPall, plus MP2's change on going to x2c-QZVPPall with added diffuse functions. Hf to Hg instead have cc-pwCVTZ-PP and cc-pwCVQZ-PP, with core potentials. The valence is correlated, with any shells just under it, and the rest is frozen. It isn't extrapolated to a complete basis.", "thermal_terms": "An ideal gas at 1 bar, of rigid rotors with PBE0-D3(BJ)'s unscaled harmonic vibrations. The entropy of modes under about 100 cm⁻¹ is damped by Grimme's formula. Only one conformer counts, so entropies and free energies of floppy molecules are rough. All the methods share these terms, and the spin–orbit shift.", "charges_and_bond_orders": "Intrinsic charges and spin populations come from the DFT code's own form of intrinsic atomic orbitals, and bond orders are Wiberg–Mayer indices in similar orbitals.", "spin_orbit_coupling": "Its shift is that of self-consistent two-component PBE0, in a triple-zeta basis with spin–orbit core potentials on heavy atoms. A light degenerate radical has its first-order lowering instead, and a free F, Cl or Br atom has its hydride's shift plus that lowering (an atom's from the DFT code's built-in PBE atom)."}, "check_against_measurements": "This kind of step is unchecked, as the check had no such case. On 16 measured enthalpies of reductive elimination (of H2, CH4, SiH4 or a halogen, mostly from groups 13 and 14), ωB97M-V is off by a mean of 11 kJ/mol (3.7%), and passes the marks that were set beforehand.", "check_of_the_search": "Of 139 random reactions that were searched again, with 2.5 times the effort and other random starts, 0 of 263 species and 2 of 32 saddles came out over 4 kJ/mol lower. The largest fall in a barrier was 41 kJ/mol (13%). The reaction enthalpies moved by a mean of 0.1 kJ/mol (0.04%). That leaves out 1 whose repeat hadn't ended.", "products_less_reactants": {"enthalpy_at_298_K_kJ_per_mol": {"ωB97M-V": 91.8, "PBE0-D3(BJ)": 101.0, "r²SCAN-D4": 90.6, "ωB97M(2)": 94.1, "CCSD(T)": 93.6}, "agreement": "The 5 values agree on its sign. They span 10 kJ/mol, or 11% of ωB97M-V's.", "its_parts_kJ_per_mol": {"ωB97M-V electronic energy": 108.9, "spin–orbit shift": 0.0, "PBE0-D3(BJ) zero-point energy": -18.2, "heating to 298 K": 1.0}, "PBE0-D3(BJ)_entropy_at_298_K_J_per_mol_K": 185, "ωB97M-V_Gibbs_energy_at_1_bar_kJ_per_mol": {"298 K": 37, "500 K": -2, "700 K": -40}, "D3(BJ)_dispersion's_part_of_PBE0's_value_kJ_per_mol": 23.3}, "barrier": {"path": "One step, in the reactant's spin, in which a hydrogen moves from the ligand's β carbon to the centre, through a four-membered ring. No other mechanism was searched, and one may be faster.", "search": "It's the lowest found in 40 tries with the learned potential OrbMol-v2, refined in PBE0-D3(BJ). It was followed downhill to both sides in PBE0-D3(BJ) too.", "check_against_measurements": "This reaction counts as unchecked, as the check had too few cases like it. A check on 9 measured activation energies (of β-hydride elimination from alkyls of B, Al and Ga, and of the decay of SiH4, Si2H6 and GeH4) missed its marks, as only 5 gave a saddle in PBE0. With ωB97M-V added for such saddles, 9 of the same cases give one, and ωB97M-V is off by a mean of 10 kJ/mol (6.3%), and most on Si2H6, whose saddle lies under its products. Its changes between like molecules are 83% off, and too few are clear for a verdict.", "from_the_separate_reactants_to_the_saddle_without_tunnelling": {"enthalpy_at_298_K_kJ_per_mol": {"ωB97M-V": 312.5, "PBE0-D3(BJ)": 302.6, "r²SCAN-D4": 284.6, "ωB97M(2)": 317.1, "CCSD(T)": 314.1}, "agreement": "The 5 values agree on its sign. They span 33 kJ/mol, or 10% of ωB97M-V's.", "its_parts_kJ_per_mol": {"ωB97M-V electronic energy": 332.3, "spin–orbit shift": 0.1, "PBE0-D3(BJ) zero-point energy": -19.0, "heating to 298 K": -0.9}, "PBE0-D3(BJ)_entropy_at_298_K_J_per_mol_K": -4, "ωB97M-V_Gibbs_energy_at_1_bar_kJ_per_mol": {"298 K": 314, "500 K": 313, "700 K": 312}, "D3(BJ)_dispersion's_part_of_PBE0's_value_kJ_per_mol": -2.6}, "saddle_in_PBE0-D3(BJ)": {"imaginary_wavenumber_cm⁻¹": 841, "breaking": [{"bond": "C–H", "length_Å": 1.802, "order": 0.25}, {"bond": "Sn–C", "length_Å": 2.473, "order": 0.31}], "forming": [{"bond": "Sn–H", "length_Å": 1.981, "order": 0.36}], "moving_hydrogen's_intrinsic_charge_e": -0.27, "centre's_intrinsic_charge_e": 1.1, "atoms_Å": "Sn 0.000 0.000 0.000; C 0.969 1.411 -2.563; C 0.445 1.796 -1.192; C -0.779 2.684 -1.302; H 0.240 0.795 -3.096; H 1.152 2.303 -3.175; H 1.905 0.850 -2.513; H 1.223 2.311 -0.620; H -1.611 2.142 -1.762; H -0.572 3.553 -1.938; H -1.110 3.061 -0.332; C -2.313 1.321 1.905; C -2.134 -0.017 1.249; C -2.596 -0.296 -0.031; H -3.106 1.283 2.660; H -2.600 2.079 1.174; H -1.412 1.676 2.411; H -1.931 -0.866 1.895; H -1.392 -0.320 -1.372; H -2.803 -1.312 -0.332; H -3.109 0.467 -0.604; C 2.590 0.434 1.487; C 1.119 0.530 1.869; C 0.797 -0.343 3.064; H 3.242 0.729 2.318; H 2.870 -0.590 1.220; H 2.846 1.075 0.638; H 0.883 1.574 2.098; H 0.953 -1.403 2.840; H 1.438 -0.105 3.922; H -0.238 -0.229 3.394; C 1.547 -2.149 -1.544; C 0.663 -2.067 -0.310; C -0.500 -3.035 -0.401; H 1.902 -3.175 -1.699; H 0.998 -1.857 -2.442; H 2.429 -1.508 -1.471; H 1.257 -2.294 0.580; H -1.097 -3.058 0.513; H -1.160 -2.771 -1.232; H -0.140 -4.055 -0.583"}}, "rates": {"method": "Transition-state theory for this one path, with no tunnelling or recrossing. It's capped where the step or its reverse would outrun the collisions of hard spheres 5 Å across. It's the forward rate alone, in the high-pressure limit, so a small molecule at a reactor's pressure can be far slower, and a surface far faster. The rates aren't checked against measurements, and an error of 10 kJ/mol changes one 8-fold at 300 °C. The methods share their entropies, whose error can be tenfold too, and isn't in the spread.", "200 °C": {"log10_of_the_rate_per_s": {"ωB97M-V": -21.6, "PBE0-D3(BJ)": -20.5, "r²SCAN-D4": -18.5, "ωB97M(2)": -22.1, "CCSD(T)": -21.8}, "spread_across_methods_in_powers_of_ten": 3.6, "in_ωB97M-V": {"set_by": "the saddle", "ΔH_kJ_per_mol": 313, "log10_of_the_prefactor_of_exp(−ΔH/RT)_per_s": 12.9}}, "300 °C": {"log10_of_the_rate_per_s": {"ωB97M-V": -15.5, "PBE0-D3(BJ)": -14.6, "r²SCAN-D4": -12.9, "ωB97M(2)": -15.9, "CCSD(T)": -15.6}, "spread_across_methods_in_powers_of_ten": 3.0, "in_ωB97M-V": {"set_by": "the saddle", "ΔH_kJ_per_mol": 313, "log10_of_the_prefactor_of_exp(−ΔH/RT)_per_s": 13.1}}, "400 °C": {"log10_of_the_rate_per_s": {"ωB97M-V": -11.1, "PBE0-D3(BJ)": -10.3, "r²SCAN-D4": -8.9, "ωB97M(2)": -11.5, "CCSD(T)": -11.2}, "spread_across_methods_in_powers_of_ten": 2.5, "in_ωB97M-V": {"set_by": "the saddle", "ΔH_kJ_per_mol": 313, "log10_of_the_prefactor_of_exp(−ΔH/RT)_per_s": 13.2}}}, "species": [{"species": "Sn(iPr)4", "name": "tetraisopropyltin", "formula": "C12H28Sn", "spin": "singlet", "starts_relaxed": {"by the learned potential": 32, "by DFT, until clearly higher": 2}, "in_PBE0-D3(BJ)": {"bonds_to_the_centre": [{"ligand": "iPr", "count": 4, "distances_Å": {"Sn–C": 2.178}, "bond_order": 0.83, "relaxed_force_constant_N_per_m": 188, "ligand's_intrinsic_charge_e": -0.26}], "angles_degrees": {"C–Sn–C": [108, 109, 110, 112]}, "centre's_charge_e": {"intrinsic": 1.03, "Bader": 1.51}, "dipole_moment_D": 0.15, "highest_filled_level_eV": -6.65, "orbital_gap_eV": 6.4, "zero_point_energy_kJ_per_mol": 978.1, "entropy_at_298_K_J_per_mol_K": 612, "strongest_harmonic_infrared_bands_[cm⁻¹,km/mol]": [[1499, 47], [3014, 501], [3080, 252], [3105, 88], [3113, 111]], "atoms_Å": "Sn 0.000 0.000 0.000; C -0.125 0.862 -2.988; C 0.429 1.348 -1.656; C -0.037 2.762 -1.339; H -1.216 0.812 -2.978; H 0.157 1.544 -3.800; H 0.245 -0.130 -3.253; H 1.522 1.351 -1.720; H -1.125 2.812 -1.242; H 0.245 3.459 -2.137; H 0.392 3.140 -0.407; C -2.461 1.107 1.490; C -2.120 -0.011 0.515; C -3.022 0.034 -0.710; H -3.517 1.064 1.781; H -2.292 2.092 1.046; H -1.867 1.057 2.405; H -2.273 -0.971 1.022; H -2.817 -0.778 -1.411; H -4.078 -0.038 -0.421; H -2.906 0.975 -1.255; C 2.554 1.031 1.402; C 1.106 0.709 1.737; C 1.007 -0.282 2.888; H 3.081 1.435 2.275; H 3.102 0.137 1.089; H 2.641 1.766 0.599; H 0.603 1.636 2.031; H 1.473 -1.239 2.631; H 1.520 0.093 3.781; H -0.028 -0.490 3.169; C 1.983 -2.022 -1.221; C 0.645 -2.022 -0.495; C -0.416 -2.778 -1.283; H 2.311 -3.044 -1.441; H 1.922 -1.494 -2.177; H 2.772 -1.544 -0.636; H 0.774 -2.519 0.472; H -1.368 -2.830 -0.748; H -0.610 -2.308 -2.251; H -0.096 -3.807 -1.485"}}, {"species": "SnH(iPr)3", "name": "hydridotriisopropyltin", "formula": "C9H22Sn", "spin": "singlet", "starts_relaxed": {"by the learned potential": 32, "by DFT, until clearly higher": 2}, "in_PBE0-D3(BJ)": {"bonds_to_the_centre": [{"ligand": "H", "count": 1, "distances_Å": {"Sn–H": 1.728}, "bond_order": 0.92, "relaxed_force_constant_N_per_m": 201, "ligand's_intrinsic_charge_e": -0.17}, {"ligand": "iPr", "count": 3, "distances_Å": {"Sn–C": 2.172}, "bond_order": 0.85, "relaxed_force_constant_N_per_m": 193, "ligand's_intrinsic_charge_e": -0.25}], "angles_degrees": {"C–Sn–C": [110], "C–Sn–H": [109]}, "centre's_charge_e": {"intrinsic": 0.91, "Bader": 1.47}, "dipole_moment_D": 0.72, "highest_filled_level_eV": -6.79, "orbital_gap_eV": 6.57, "zero_point_energy_kJ_per_mol": 750.6, "entropy_at_298_K_J_per_mol_K": 533, "strongest_harmonic_infrared_bands_[cm⁻¹,km/mol]": [[564, 114], [1859, 203], [3015, 339], [3081, 189], [3107, 124]], "atoms_Å": "Sn 0.000 0.000 0.000; H 0.239 1.532 0.762; C 1.246 -2.795 0.167; C 1.483 -1.405 0.739; C 2.895 -0.916 0.457; H 1.371 -2.806 -0.920; H 0.244 -3.170 0.386; H 1.963 -3.516 0.576; H 1.331 -1.439 1.822; H 3.090 0.061 0.903; H 3.082 -0.831 -0.617; H 3.640 -1.615 0.855; C -0.220 1.626 -2.609; C 0.199 0.236 -2.153; C -0.573 -0.850 -2.890; H -1.276 1.816 -2.399; H 0.356 2.412 -2.116; H -0.083 1.740 -3.690; H 1.266 0.107 -2.358; H -0.247 -1.855 -2.613; H -0.448 -0.751 -3.974; H -1.646 -0.788 -2.685; C -3.057 0.298 0.103; C -1.990 -0.714 0.495; C -2.083 -1.084 1.967; H -3.039 0.527 -0.965; H -4.060 -0.077 0.341; H -2.930 1.241 0.642; H -2.127 -1.619 -0.105; H -1.913 -0.214 2.609; H -3.077 -1.474 2.213; H -1.353 -1.846 2.249"}}, {"species": "propene", "name": "propene", "formula": "C3H6", "smiles": "C=CC", "spin": "singlet"}], "run_times": ["search over shapes, conformers and spins, with the learned potential OrbMol-v2, 3 runs (9 to 41 atoms): 18 to 531 s each on 4 vCPUs (AMD EPYC).", "PBE0-D3(BJ) relaxations and vibrations, in the DFT code, 2 runs (32 to 41 atoms): 338 to 514 s each on 16 vCPUs (AMD EPYC).", "single points in four functionals, with PBE0's charges and bond orders, in the DFT code, 3 runs (32 to 41 atoms): 181 to 398 s each on 16 vCPUs (AMD EPYC).", "PBE0-D3(BJ) relaxations and vibrations, in the DFT code (9 atoms): 12 s on 4 vCPUs (AMD EPYC).", "single points in four functionals, with PBE0's charges and bond orders, in the DFT code (9 atoms): 27 s on 4 vCPUs (AMD EPYC).", "PBE0 single points without and with spin–orbit coupling, in the DFT code, 2 runs (41 atoms): 28 to 36 s each on 16 vCPUs (AMD EPYC, Intel Xeon).", "CCSD(T) in a triple-zeta basis, and MP2 in a quadruple-zeta one, in the DFT code, 2 runs (41 atoms): 94 to 100 s each on one H200.", "PBE0 single points without and with spin–orbit coupling, in the DFT code (32 atoms): 35 s on 8 vCPUs (AMD EPYC).", "CCSD(T) in a triple-zeta basis, and MP2 in a quadruple-zeta one, in the DFT code (32 atoms): 54 s on one H100.", "PBE0 single points without and with spin–orbit coupling, in the DFT code (9 atoms): 4 s on 4 vCPUs (AMD EPYC).", "CCSD(T) in a triple-zeta basis, and MP2 in a quadruple-zeta one, in the DFT code (9 atoms): 7 s on 8 vCPUs (AMD EPYC).", "search for the saddle point, with the learned potential OrbMol-v2 (41 atoms): 2,902 s on 4 vCPUs (AMD EPYC).", "PBE0-D3(BJ) saddle search and vibrations, in the DFT code (41 atoms): 1,390 s on 16 vCPUs (AMD EPYC)."]}